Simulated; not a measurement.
{"formula": "Mg3HfZr2N6", "space_group": "C2/m", "property": "effective masses", "method": {"name": "r²SCAN without spin–orbit coupling or phonons, as the bare bands' conductivity masses, averaged over each edge's carriers at 300 K", "program": "The DFT code and BoltzTraP2 26.3.1", "known_error": "In our tests against HSE06 with spin–orbit coupling, r²SCAN's mean masses were 8% off for the electrons of 12 semiconductors and 13% off for the holes of nine, which were mostly too light."}, "notes": ["A carrier's mass is the harmonic mean over directions.", "The distance to the next band is the least at one k-point, among the states within 0.1 eV of the edge.", "Coordinates of k are in the reciprocal axes of the conventional cell.", "The remaining notes are on the crystal's structure and ground state.", "The gap in r²SCAN is typically 20 to 30% too narrow, by our tests."], "structure": {"cell": {"a": 13.804, "b": 3.203, "c": 6.319, "beta": 102.13}, "sites": [["Mg", "2a", 0, 0, 0], ["Mg", "4i", 0.3338, 0, 0.6666], ["Hf", "2c", 0, 0, 0.5], ["Zr", "4i", 0.3335, 0, 0.1674], ["N", "4i", 0.1631, 0, 0.5884], ["N", "4i", 0.1691, 0, 0.0769], ["N", "4i", 0.4979, 0, 0.2587]], "relaxed_in": "r²SCAN", "starting_structure": "a calculated one from the Alexandria database"}, "values": {"electron_mass_mₑ": 0.39, "electron_masses_by_direction_mₑ": {"along b": 0.36, "at 12° from the normal to the ab plane": 0.38, "at 12° from a": 0.43}, "electron_density_of_states_mass_mₑ": 0.9, "effective_density_of_conduction_states_at_300_K_per_cm3": 2.1e+19, "conduction_bottom_at": "zone-boundary point k = (1, 0, 0)", "distance_to_the_next_conduction_band_eV": 1.05, "hole_mass_mₑ": 0.9, "hole_masses_by_direction_mₑ": {"at 19° from [10−1]": 0.81, "along b": 0.95, "at 22° from [101]": 0.96}, "hole_density_of_states_mass_mₑ": 2.3, "effective_density_of_valence_states_at_300_K_per_cm3": 8.6e+19, "valence_top_at": "Γ", "distance_to_the_next_valence_band_eV": 0.0}, "ground_state": {"method": "r²SCAN", "program": "dft", "energy_above_hull_meV_per_atom": 13, "magnetic_order": "none"}, "notes_on_the_results": {"notes": ["Two bands meet at the valence top."]}, "run_times": {"this_property": ["r²SCAN single point with band energies, 5 runs (12 atoms, 80 k-points): from 7 s (bands at 128 k-points) to 13 s (bands at 279 k-points) on 16 vCPUs (AMD EPYC), summing to 51 s.", "BoltzTraP2, band interpolation and Boltzmann transport (12 atoms, 4 bands, 629 irreducible k-points): 8 s on 4 vCPUs (Intel Xeon).", "Together these used 14 vCPU-minutes."]}}